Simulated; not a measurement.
{"step": "Mo(PF3)4* → Mo(PF3)3* + PF3*", "face": "Mo(110)", "about": "Part of a network of reactions for the thermal atomic layer deposition of Mo on itself. The slab was cut from the crystal at rev-vdW-DF2's lattice (a = 3.149 Å), and is 6.7 Å thick, with its lowest 50% of atoms held. In rev-vdW-DF2's tests of this slab with Cl, CO and an adatom, a finer k-mesh than the energies' moved an energy of adsorption by up to 0.03 eV (1.5%), a wider cell (where the site was the same) by 0.02 eV (0.8%), and more held layers by 0.02 eV (0.9%), where the percentages are of those energies' mean size. ", "method": "Plane-wave PAW DFT in our DFT code. rev-vdW-DF2 made the structures and vibrations, from starts that learned potentials proposed, and r²SCAN+rVV10, optB88-vdW and RPBE are single points on those structures. optB88-vdW is close kin to rev-vdW-DF2, so their agreement shows little, and RPBE has no dispersion, so it binds large fragments too weakly. A star marks what is adsorbed. Each fragment is alone in its cell on a clean face, where a film that grows is crowded and rough. Energies are electronic, with no zero-point energy unless they say so. The slab is Mo100, with its lowest 50 atoms held, in a cell of 1.75 nm² by 25 Å, with a dipole correction. Its k-mesh is 2×2 shifted for structures and 3×3 for energies, which are extrapolated from a Gaussian smearing of 0.2 eV. Each energy had a search for lower electronic states. rev-vdW-DF2's also tested for a magnet, and the other methods have spin only where it found one. Wavenumbers are with the slab held still, so by the reduced mass the stretch of a bond to one of its atoms is too low, by up to about half where that atom is much the lighter. Reactants and products are each at their lowest found, and apart, from runs that aren't among those timed here. Atoms count as bonded within 1.22 times the sum of their covalent radii plus 0.1 Å, and hollows of different stacking aren't told apart.", "search": "The learned potential PET-MAD began 18 scans and 40 guesses with the bonds half made, and refined the lowest, which it also tried at 24 other places. Another learned potential climbed from 32 copies of the lowest tops. DFT tried 2 of the lowest paths, and a lower one may exist. Moves between sites and conformers are taken to be faster than the step. One calculator jumped between all these structures, which is the likely cause of any warning on its trajectory's energy.", "known_errors": ["Against 15 barriers of small molecules on Ru, Rh, Ir and NiAl, derived from measurements (three are those of functionals that match molecular beams, one of them RPBE), the mean absolute error was 0.41 eV (46% of the mean size) in rev-vdW-DF2, 0.50 (55%) in r²SCAN+rVV10, 0.35 (39%) in optB88-vdW and 0.16 (18%) in RPBE. On average rev-vdW-DF2 put the 7 from the gas 0.56 eV (77%) too low, the 5 splittings on the surface 0.29 eV (31%) too low and the 3 recombinations 0.28 eV (22%) too high. In rev-vdW-DF2, 29 differences between them of over 0.2 eV (0.87 on average) were 58% off, and 86% had the right sign. So rev-vdW-DF2 missed our pass mark (0.2 eV and 25%, with differences under 50% off and 85% right in sign). RPBE met it. Trends between faces are barely tested. No measured case had a halogen, a precursor or a large ligand, or was on Mo or a silicide.", "In all 26 whole reactions that were checked against tabulated enthalpies (of metal halides, carbonyls and RuO₄), all four methods put the way from the gaseous precursor to the film too far uphill, by a mean 1.6 to 1.9 eV a molecule (47% to 57% of the mean size). Their spread doesn't show this error, and how it's shared among the steps is unknown.", "A random 162 steps were searched again on PET-MAD alone, about three times as hard and from another seed. In rev-vdW-DF2 its top was over 0.1 eV lower (about 14% of a typical barrier) in 24, and that much higher in 11. Only 10 of the lower ones were converged saddles that lead to the products, and those were at most 0.5 eV lower.", "As a test of the program alone, VASP made r²SCAN+rVV10 single points on the same structures for 1099 steps of smaller fragments without spin. Its barriers differed from our DFT code's by a mean 0.004 eV (0.6% of their mean size), and by at most 0.03."], "outcome": "The top is a saddle that was converged on DFT's forces, with a negative curvature along its mode. DFT relaxations from its two sides gave the structures before and after it. Those could stop at 0.05 eV/Å, so either may be a shelf and no true minimum.", "top_above_the_reactants_eV": {"rev-vdW-DF2": 0.36, "r²SCAN+rVV10": 0.36, "optB88-vdW": 0.33, "RPBE": 0.26, "range": "0.10 eV, 31% of their mean size (0.03 eV without RPBE)"}, "reaction_energy_eV": {"rev-vdW-DF2": -0.7, "r²SCAN+rVV10": -0.75, "optB88-vdW": -0.64, "RPBE": -0.78, "range": "0.14 eV, 20% of their mean size (0.11 eV without RPBE)", "signs": "agree"}, "rates": {"about": "By transition-state theory, at kT/h over the highest in free energy of the top and the two sides, with no tunnelling, diffusion or count of equivalent paths. Where two fragments meet, a constant is per site, and is to be multiplied by both coverages. The adsorbate's atoms vibrate harmonically on a rigid slab, with imaginary modes and those under 50 cm⁻¹ raised to that, which understates the entropy of what is loosely bound.", "°C": [200, 300, 400], "forward": {"rev-vdW-DF2_zero_point_change_to_the_top_eV": 0.0, "rev-vdW-DF2_prefactor_over_the_top_at_300_°C_per_s": "3.2e+12", "log10_rate_constant_per_s": {"rev-vdW-DF2": [8.7, 9.3, 9.8], "r²SCAN+rVV10": [8.7, 9.3, 9.8], "optB88-vdW": [9.0, 9.6, 10.1], "RPBE": [9.8, 10.3, 10.6], "range": [1.1, 1.0, 0.8], "range_without_RPBE": [0.3, 0.3, 0.3]}}, "backward": {"rev-vdW-DF2_zero_point_change_to_the_top_eV": 0.02, "rev-vdW-DF2_prefactor_over_the_top_at_300_°C_per_s": "7.0e+11", "log10_rate_constant_per_s": {"rev-vdW-DF2": [0.3, 2.3, 3.7], "r²SCAN+rVV10": [-0.2, 1.9, 3.3], "optB88-vdW": [1.2, 3.1, 4.4], "RPBE": [0.5, 2.5, 3.9], "range": [1.4, 1.2, 1.1], "range_without_RPBE": [1.4, 1.2, 1.1]}}}, "in_rev-vdW-DF2": {"apart": {"Mo(PF3)4*": "Mo to 4 Mo; P to 3 Mo; F to 1 Mo (×3); P to 1 Mo", "Mo(PF3)3*": "Mo to 4 Mo; F to 1 Mo (×2); P to 1 Mo", "PF3*": "F to 1 Mo; P to 2 Mo"}, "along_the_path": {"before": {"eV_against_the_top_on_the_structures_mesh": -0.01, "parting_Mo1–F12_Å": 2.45, "bonded": "Mo to 3 Mo; F to 1 Mo (×3); P to 3 Mo; P to 1 Mo"}, "top": {"eV_against_the_top_on_the_structures_mesh": 0.0, "parting_Mo1–F12_Å": 2.69, "bonded": "Mo to 3 Mo; F to 1 Mo (×3); P to 2 Mo; P to 1 Mo"}, "after": {"eV_against_the_top_on_the_structures_mesh": -0.41, "parting_Mo1–F12_Å": 5.92, "bonded": "Mo to 3 Mo; P to 2 Mo; F to 1 Mo (×3); P to 1 Mo"}}, "at_the_top": {"bonds_to_the_slab_Å": {"Mo1–Mo(s)": [2.62, 2.73, 3.28], "F10–Mo(s)": [2.44], "P11–Mo(s)": [2.31, 3.02], "F14–Mo(s)": [2.45], "P15–Mo(s)": [3.0], "F16–Mo(s)": [2.43]}, "own_bonds_Å": {"Mo1–P3": 2.37, "F2–P3": 1.58, "P3–F4": 1.59, "P3–F5": 1.58, "Mo1–P7": 2.35, "F6–P7": 1.58, "P7–F8": 1.59, "P7–F9": 1.59, "F10–P11": 1.67, "P11–F12": 1.65, "P11–F13": 1.6, "Mo1–P15": 2.25, "F14–P15": 1.66, "P15–F16": 1.67, "P15–F17": 1.59}, "bader_charge_e": -1.06, "bader_charges_e": {"Mo1": 0.46, "F2": -0.79, "P3": 2.23, "F4": -0.81, "F5": -0.79, "F6": -0.79, "P7": 2.2, "F8": -0.81, "F9": -0.8, "F10": -0.81, "P11": 1.78, "F12": -0.81, "F13": -0.79, "F14": -0.81, "P15": 1.86, "F16": -0.81, "F17": -0.78}, "work_function_eV": {"clean": 4.84, "with_it": 5.31}, "d_band_centre_of_the_bonded_atoms_when_clean_eV": -0.2, "largest_move_of_a_slab_atom_Å": 0.11, "wavenumbers_cm-1": "44i 20 29 37 38 43 49 54 65 82 88 105 107 119 124 170 171 175 178 182 189 199 210 216 262 278 300 310 314 335 339 344 353 360 379 470 474 479 491 585 590 609 620 765 767 778 789 800 803 819 843", "structure_Å": "Mo1 0.00 0.00 2.27; F2 -0.57 -1.34 5.40; P3 -0.34 -1.70 3.88; F4 -1.62 -2.63 3.71; F5 0.73 -2.85 4.10; F6 0.30 1.82 5.15; P7 0.55 1.86 3.59; F8 -0.13 3.28 3.35; F9 2.05 2.36 3.65; F10 2.97 -2.58 2.40; P11 3.63 -1.06 2.19; F12 2.49 -0.41 3.20; F13 4.68 -1.25 3.38; F14 -2.66 2.14 2.45; P15 -2.10 0.61 2.78; F16 -3.56 -0.11 2.43; F17 -2.52 0.72 4.32; Mo(s) -1.30 -0.22 0.01; Mo(s) 0.57 2.34 0.05; Mo(s) 1.49 -0.16 -0.01; Mo(s) 2.35 -2.76 0.05; Mo(s) 4.17 -0.25 0.09; Mo(s) -2.19 2.37 0.05; Mo(s) -4.01 -0.20 0.04"}}, "notes": ["Whatever has over nine atoms other than H is in a wider cell than the rest. Each energy is taken against its own cell's clean slab."], "run_times": ["a search for a fragment's poses with the learned potential PET-MAD (117 atoms): 1,338 s on 16 vCPUs (AMD EPYC).", "a search for a step's saddles with the learned potential PET-MAD (117 atoms): 1,438 s on 16 vCPUs (AMD EPYC).", "rev-vdW-DF2 search for a saddle and its ends in our DFT code, with the learned potential PET-MAD choosing the steps, 2 runs (117 atoms): 583 to 12,460 s each on 16 vCPUs (AMD EPYC).", "rev-vdW-DF2 relaxation of a slab in our DFT code (100 atoms): 112 s on 16 vCPUs (AMD EPYC).", "rev-vdW-DF2 single point on a slab in our DFT code, with a search for lower electronic states, 3 runs (100 to 117 atoms): 64 to 958 s each on 16 vCPUs (AMD EPYC).", "r²SCAN+rVV10 single point on a slab in our DFT code, with a search for lower electronic states, 2 runs (100 to 117 atoms): 253 to 477 s each on 16 vCPUs (AMD EPYC).", "optB88-vdW single point on a slab in our DFT code, with a search for lower electronic states, 2 runs (100 to 117 atoms): 78 to 137 s each on 16 vCPUs (AMD EPYC).", "RPBE single point on a slab in our DFT code, with a search for lower electronic states, 2 runs (100 to 117 atoms): 63 to 144 s each on 16 vCPUs (AMD EPYC).", "searches for saddles and their ends with a learned potential, and not DFT (117 atoms): 19 s on one shared H100.", "rev-vdW-DF2 force constants of an adsorbate by finite differences in our DFT code, 3 runs (117 atoms): 1,499 to 1,834 s each on 16 vCPUs (AMD EPYC)."]}